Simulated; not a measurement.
{"formula": "Cr0.75Zn0.25Pt3", "space_group": "Pm-3m", "property": "random alloy", "of": {"alloy": "Cr1-xZnxPt3", "x": 0.25}, "method": {"name": "r²SCAN on a special quasirandom cell of 64 atoms, at 0 K and without the entropy of mixing", "program": "The DFT code, and icet 4.0 for the arrangement", "known_error": "We have no test on such alloys, and in our tests on eight alloys of two metals, the mixing energy missed the measured or fitted one by 17 meV per atom on average, and by 48 in Cu–Au."}, "notes": ["In our tests on metals, r²SCAN made strong magnets' moments 14% too large on average, and gave moments to many that have no magnetic order, which can also shift a mixing energy.", "The cell holds only 4 Zn atoms, so it is a rough stand-in for a random alloy.", "The distances are means over each shared site's 12 nearest atoms.", "The formation energy is relative to antiferromagnetic bcc Cr, hcp Zn and fcc Pt.", "r²SCAN puts the magnetic metals Cr, Fe and Co too low in energy beside many of their compounds, so one that has been made can seem unstable, most of all where that element is among its competing phases. In our tests, the formation energies of CoSb, Co₂P, Zr₂Co, HfCo₂, FeGe, FeSi and Cr₃Si lay about 0.1 to 0.2 eV per atom above measured ones, but those of Pt's alloys with Cr or Fe (CrPt₃, FePt, FePt₃ and Fe₃Pt) lay about as far below."], "values": {"mixing_energy_meV_per_atom": -5.8, "interaction_parameter_eV_per_shared_site": -0.124, "formation_energy_eV_per_atom": -0.348, "net_spin_moment_μB_per_atom": null, "mean_sizes_of_spin_moments_in_atomic_spheres_μB": {"Cr": 3.1}, "density_g_per_cm3": 17.96, "volume_Å3_per_atom": 14.8, "volume_above_vegards_law_percent": 0.0, "mean_nearest_neighbour_distances_Å": {"Cr–Pt": 2.75, "Zn–Pt": 2.76}}, "structure": {"cell": {"a": 3.898}, "sites": [[{"Cr": 0.75, "Zn": 0.25}, "1a", 0, 0, 0], ["Pt", "3c", 0, 0.5, 0.5]], "relaxed_in": "r²SCAN", "starting_structure": "one between the relaxed CrPt3 and Pt3Zn, both begun in the structure of CrPt3, which is a measured one from the Crystallography Open Database"}, "ground_state": {"method": "r²SCAN", "program": "dft", "energy_above_hull_meV_per_atom": 0}, "notes_on_the_results": {"notes": ["Among measured and predicted phases the hull is of Cr2Pt9Zn (P4/mmm) and CrPt3 (Pm-3m), and lies 6 meV per atom below the end members in this structure, from which the mixing energy is taken.", "The mixing energy takes the end members on the cell's own k-points, and would be −5.8 meV per atom with them on their usual meshes. In our tests on small cells of metals, the k-points left errors of up to 4 meV per atom in the mixing energy.", "The cell's spins were started in the antiferromagnetic order that was found for CrPt3. No other start was tried, so a lower state may exist, and a real alloy's spins may be disordered. The mixing energy is taken from each end member's own lowest state, which for Pt3Zn has no moments.", "The cell's net moment of 0.10 μB per atom doesn't count as a value, since it depends on how this one arrangement shares the atoms between the two directions of spin.", "The structure is the supercell's average, in CrPt3's symmetry, and the atoms lie up to 0.04 Å from its sites. A learned potential took the relaxation's first steps, and DFT finished it."]}, "run_times": {"this_property": ["r²SCAN single point, 8 runs (spin-polarised): from 5 s (4 atoms, 128 k-points) to 39 s (8 atoms, 432 k-points, light settings) on 4 vCPUs (Intel Xeon), summing to 2.7 min.", "r²SCAN single point, 3 runs (16 atoms, spin-polarised): from 14 s (256 k-points, light settings) to 27 s (864 k-points) on 16 vCPUs (AMD EPYC), summing to 56 s.", "r²SCAN relaxation, 2 runs (spin-polarised, 4 steps): 9 s (4 atoms, 686 k-points) and 9 s (8 atoms, 7×7×7 k-mesh) on 4 vCPUs (Intel Xeon).", "r²SCAN relaxation, 2 runs (spin-polarised): 6 s (4 atoms, 3,456 k-points, 4 steps) and 44 s (16 atoms, 196 k-points, 5 steps) on 16 vCPUs (AMD EPYC).", "r²SCAN relaxation (8 atoms, 7×7×7 k-mesh, spin-polarised, 5 steps): 36 s on 16 vCPUs (AMD EPYC).", "r²SCAN single point, 2 runs (8 atoms, 9×9×9 k-mesh, spin-polarised): 15 to 27 s each on 16 vCPUs.", "r²SCAN single point with band energies (16 atoms, 864 k-points, bands at 111 k-points, spin-polarised): 75 s on 16 vCPUs (Intel Xeon).", "r²SCAN single point with density of states (16 atoms, 98 k-points, 784-point k-mesh for the density of states, spin-polarised): 14 s on 16 vCPUs (AMD EPYC).", "r²SCAN+SOC single point with density of states (16 atoms, 98 k-points, 784-point k-mesh for the density of states): 4.4 min on 16 vCPUs (AMD EPYC).", "The learned potential PET-MAD, first guess at the structure, which DFT may not use (4 atoms): 12 s on 4 vCPUs (AMD EPYC).", "r²SCAN single point, 10 runs: from 4 s (4 atoms, 686 k-points, spin-polarised, light settings) to 22 s (8 atoms, 432 k-points, spin-polarised, light settings) on 4 vCPUs, summing to 1.8 min.", "r²SCAN single point, 3 runs: from 31 s (4 atoms, 1,920 k-points) to 18 min (64 atoms, 120 k-points, spin-polarised) on 16 vCPUs (Intel Xeon), summing to 20 min.", "r²SCAN relaxation, 2 runs (4 atoms): 6 s (686 k-points, 4 steps) and 19 s (3,456 k-points, 5 steps) on 4 vCPUs (Intel Xeon).", "r²SCAN relaxation (64 atoms, 60 k-points, spin-polarised, 4 steps): 12 min on 16 vCPUs (Intel Xeon).", "r²SCAN single point with band energies (4 atoms, 686 k-points, bands at 140 k-points): 5 s on 4 vCPUs (AMD EPYC).", "The learned potential PET-OMat, relaxations of the shaken end members, with the choice of their supercell (64 atoms): 16 s on 4 vCPUs (Intel Xeon).", "icet and the learned potential PET-OMat, search for a special quasirandom structure, and its relaxation to start DFT from (64 atoms): 16 s on 4 vCPUs (Intel Xeon).", "Together these used 11 vCPU-hours.", "Of these, the runs added for a random alloy's supercell (methods run: r²SCAN, a learned potential) used 10 vCPU-hours.", "A calculation may also rest on runs that weren't added for it.", "Its runs, timed or not, include those on its pure end members."]}}